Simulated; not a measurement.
{"formula": "In2UMoO8", "space_group": "Cmmm", "property": "altermagnetism and spin splitting", "method": {"name": "r²SCAN+U (U = 1 eV on uranium and 2.7 eV on Mo)", "program": "dft", "known_error": "Its classing of a given order agreed with a second analysis for all 137 antiferromagnets in our tests, so it is as sure as the calculated order and structure."}, "notes": ["These values belong to the calculated collinear order, which may well not be the real one, and another order would have others.", "The values leave out spin–orbit coupling.", "The remaining notes are on the crystal's structure and ground state.", "The gap in r²SCAN+U may be too narrow, but a U on Mo or W can also open a gap in a crystal that is really a metal.", "r²SCAN+U can choose the wrong magnetic order, or give one to a crystal that really has none."], "values": {"is_altermagnet": false, "largest_spin_moment_within_a_sphere_μB": 1.07}, "structure": {"cell": {"a": 6.807, "b": 7.002, "c": 6.566}, "sites": [["In", "4k", 0, 0, 0.2594], ["U", "2b", 0.5, 0, 0], ["Mo", "2c", 0.5, 0, 0.5], ["O", "4g", 0.198, 0, 0], ["O", "4h", 0.2103, 0, 0.5], ["O", "8n", 0, 0.3127, 0.251]], "relaxed_in": "r²SCAN+U (U = 1 eV on uranium and 2.7 eV on Mo)", "starting_structure": "a calculated one from the Alexandria database"}, "ground_state": {"method": "r²SCAN+U", "program": "dft", "energy_above_hull_meV_per_atom": 57, "magnetic_order": "antiferromagnetic"}, "notes_on_the_results": {"notes": ["In the calculated order, spins are opposed in half of the Mo–Mo pairs at 4.88 Å and in none at 6.57 Å. The real crystal's pattern can be another.", "It isn't an altermagnet, since a translation takes one spin's atoms to the other's, which makes the two spins' bands the same at every k-point. None of the orders that were searched is one."]}}